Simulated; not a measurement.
{"formula": "GaAlTe2", "space_group": "P-6m2", "property": "point defect", "of": {"defect": "Te vacancy", "site": ["Te", "2i", "2/3", "1/3", 0.144]}, "method": {"name": "DD-RSH-CAM supercell at one k-point, with the atoms held where r²SCAN+rVV10 left them after a search in PBEsol, and corrected for its size", "program": "VASP 6.6.1, with our DFT code for the band gap and the permittivities, and pydefect 0.10.1 for the correction", "known_error": "Seven anion vacancies' levels were 0.2 eV from measured ones on average."}, "notes": ["Only the nearest neighbours are listed, so longer bonds may be left out.", "The remaining notes are on the crystal's structure and ground state.", "Without spin–orbit coupling, a narrow gap in r²SCAN+rVV10 of a compound of Sb, Te, Hg or Tl can be too wide as well as too narrow."], "caution": "Some of these results are doubtful; see the notes after them.", "values": {"host_band_gap_eV": 1.43, "stable_charges": [0, -1, -2], "transition_levels": [{"charges": "0/-1", "above_valence_band_eV": 0.79, "below_conduction_band_eV": 0.64}, {"charges": "-1/-2", "above_valence_band_eV": 1.09, "below_conduction_band_eV": 0.34}]}, "structure": {"cell": {"a": 4.076, "c": 17.142}, "sites": [["Ga", "2g", 0, 0, 0.0708], ["Al", "2h", "1/3", "2/3", 0.4253], ["Te", "2g", 0, 0, 0.3513], ["Te", "2i", "2/3", "1/3", 0.144]], "relaxed_in": "r²SCAN+rVV10", "starting_structure": "a calculated one, made by putting other elements into a structure from the Materials Project or the Crystallography Open Database and relaxing it with the learned potential PET-OMat"}, "ground_state": {"method": "r²SCAN+rVV10", "program": "our DFT code", "energy_above_hull_meV_per_atom": 14, "magnetic_order": "none"}, "notes_on_the_results": {"notes": ["Charges from +2 to −2 were calculated, in a supercell of 56 atoms whose images lie 10.8 Å apart. There, at one mean-value k-point, away from Γ, VASP relaxed 16 defect structures with PBEsol, and then, with r²SCAN+rVV10, the best at each charge that the defect held. A relaxation stops, often at its first step in the second functional, once it is predicted to gain under 4 meV more in the first or 8 meV in the second, and that gain is counted. One that runs out of steps may have up to 50 meV left. The size correction (after Kumagai and Oba) uses a static permittivity taken as 6.7 to 10.7 by axis. In our DFT code's perturbation theory with r²SCAN a polar vibration is too near zero in frequency to fix the permittivity, and that vibration is taken as real and very soft. Of two sites it is on the one that is lowest at a charge of 0, by 0.26 eV in PBEsol. Its other charges were started only there, and on another site its levels may differ.", "VASP then ran DD-RSH-CAM on three of the defect's structures and on the perfect cell, with the atoms held. Those are the states that were stable in r²SCAN or might become so, and the hybrid hasn't tested any other charge. The valence-band top is the perfect cell's highest level, moved by r²SCAN's step from its k-point to the true top, and the gap of 1.4 eV is DD-RSH-CAM's by our DFT code. These values leave out spin–orbit coupling, which narrows the ground state's gap by 0.08 eV. DD-RSH-CAM's share of exact exchange falls from 100% at short range to 13% at long range, which is the inverse of the crystal's electronic permittivity, and is half way between at 0.4 Å.", "As the Fermi level rises through the gap, the defect's charge goes from 0 to −1, then −2. (0/−1) lies 0.79 eV above the valence-band top and 0.64 eV below the conduction-band bottom. (−1/−2) lies 1.09 eV above the valence-band top and 0.34 eV below the conduction-band bottom. No positive state was found to be stable in the gap.", "Counting from the valence-band top, the study from r²SCAN+rVV10's energies, in HSE06's gap of 1.2 eV, has (0/−1) at 0.57 eV; (−1/−2) at 0.81 eV. That puts (0/−1) 0.63 eV and (−1/−2) 0.39 eV below HSE06's conduction-band bottom. Not all of that study's levels are settled.", "At a charge of 0, its 3 nearest Ga (at first 2.67 Å away) move by 0.2 to 0.6 Å inwards. At a charge of −1, with one unpaired electron and 46% of the atoms' spin on three Ga, its 3 nearest Ga (at first 2.67 Å away) move by 0.4 to 0.7 Å inwards. At a charge of −2, one Ga atom nearby moves 1.1 Å towards the site, and then has 3 Ga at 2.49 to 2.61 Å, while 2 other Ga atoms move 0.6 Å towards the site.", "The remaining notes are on the crystal's structure and ground state.", "The crystal lies 14 meV per atom above another structure of this formula, one from our own calculations in space group Cm."]}, "run_times": {"this_property": ["Our DFT code, r²SCAN DFPT permittivity and Born charges with their ground state (8 atoms, 128 k-points, 363-point k-mesh for the density and further k-points of its own for the field's response): 68 s on 4 vCPUs (Intel Xeon 6975P-C).", "Our DFT code, RPA@r²SCAN dielectric matrix at one q-point with its ground state (8 atoms, 4 k-points, 1,029 empty bands, 150 eV screening cutoff): 16 s on 16 vCPUs (AMD EPYC).", "Our DFT code, DD-RSH-CAM single point (8 atoms, 98 k-points): 48 s on 16 vCPUs (AMD EPYC).", "Our DFT code, DD-RSH-CAM's screened stand-in single point with band energies (8 atoms, 98 k-points, bands at 2 k-points): 79 s on 16 vCPUs (AMD EPYC).", "Our DFT code, r²SCAN single point, 2 runs (8 atoms): 11 s (72 k-points) and 16 s (243 k-points) on 4 vCPUs (AMD EPYC).", "Our DFT code, r²SCAN single point with band energies, 2 runs (8 atoms, 128 k-points): 17 s (bands at 18 k-points) and 32 s (bands at 79 k-points) on 4 vCPUs (AMD EPYC).", "Our DFT code, HSE06 single point with band energies (8 atoms, 98 k-points, bands at 2 k-points): 73 s on 16 vCPUs (AMD EPYC).", "Our DFT code, r²SCAN single point with band energies (8 atoms, 98 k-points, bands at 4 k-points): 9 s on 4 vCPUs (AMD EPYC).", "Our DFT code, r²SCAN DFPT Γ-point phonons, permittivity and Born charges with their ground state (8 atoms, 128 k-points, 363-point k-mesh for the density and further k-points of its own for the field's response): 65 s on 16 vCPUs (AMD EPYC).", "pydefect, finite-size charge corrections, 17 runs: 2 to 4 s each on 4 vCPUs (AMD EPYC), summing to 50 s.", "Its runs, timed or not, include those on the perfect crystal, and the semilocal search for the defect's structures."]}}